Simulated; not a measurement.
{"formula": "TiNbCu", "space_group": "P4/nmm", "property": "orbital make-up of the electronic states", "method": {"name": "r²SCAN, with Löwdin's projections of the states", "program": "our DFT code", "known_error": "In our tests on 61 crystals, our DFT code and VASP agreed within 0.05 eV on a centre and 1 point on a share nine times in ten, but another choice of orbitals often changes a share by 10 to 60% of itself, and typically moves a centre by 0.1 eV, or by 0.3 for an early metal's d and 0.7 for a metal's p."}, "notes": ["Our DFT code projects the states on free atoms' orbitals, made orthogonal by Löwdin's method, and our own script averages over energy, so counts and shares are approximate.", "A shell's centre is the mean energy of the middle 80% of its filled states, over all its element's atoms, and its marks are the means around their 10% and 90% points. Its count includes its share of the bonds, so a formally empty shell has one too.", "Energies are from the Fermi level, and states are counted down to −12 eV, or −17 for Ti 3d and Nb 4d. A shell may have gaps between its marks, so its centre is a mean and needn't be a level. Weight in a distant band can pull a mark far out, and the centre too.", "Densities of states are of both spins, and are converged to about 5%, except beside narrow peaks and in dips. Those at the Fermi level are averaged over about 0.1 eV, so beside a steep edge they take in its tail.", "The rest of the states lies in shells that aren't named, such as most elements' outer s, or in no orbital, as between the atoms. Most metals' empty p shells aren't projected on, so their neighbours' counts and shares take in part of that weight."], "structure": {"origin_choice": 2, "cell": {"a": 3.21, "c": 8.986}, "sites": [["Ti", "2c", 0.25, 0.25, 0.2258], ["Nb", "2c", 0.25, 0.25, 0.5896], ["Cu", "2c", 0.25, 0.25, 0.9302]], "relaxed_in": "r²SCAN", "starting_structure": "a calculated one from the Alexandria database"}, "values": {"filled_shells": {"Ti 3d": {"electrons_per_atom": 2.9, "centre_eV": -1.55, "lower_mark_eV": -3.9, "upper_mark_eV": -0.3}, "Nb 4d": {"electrons_per_atom": 4.4, "centre_eV": -1.72, "lower_mark_eV": -3.3, "upper_mark_eV": -0.4}, "Cu 3d": {"electrons_per_atom": 9.7, "centre_eV": -3.37, "lower_mark_eV": -4.3, "upper_mark_eV": -2.4}}, "states_at_the_fermi_level_per_eV_per_atom": 0.88, "mean_states_per_eV_per_atom_in_ranges_from_the_fermi_level": {"−1.5 to 0 eV": 1.01, "−0.3 to 0 eV": 0.89, "0 to 0.3 eV": 0.87, "0 to 1.5 eV": 0.84}, "shares_at_the_fermi_level_percent": {"Ti 3d": 43, "Nb 4d": 35, "Cu 3d": 3, "the rest": 19}, "states_at_the_fermi_level_per_eV_per_atom_of_its_element": {"Ti 3d": 1.13, "Nb 4d": 0.92, "Cu 3d": 0.078}}, "ground_state": {"method": "r²SCAN", "program": "our DFT code", "energy_above_hull_meV_per_atom": 21, "magnetic_order": "none"}, "notes_on_the_results": {"notes": ["Within 1.5 eV of the Fermi level the density of states, per eV and atom and averaged over about 0.1 eV, is highest (1.63) at +1.15 eV. It stays above half of that from +0.98 to +1.48 eV. Within 1.5 eV of the Fermi level it is lowest (0.38) at +0.85 eV."]}, "run_times": {"this_property": ["Our DFT code, r²SCAN single point with density of states (6 atoms, 484 k-points, 3,200-point k-mesh for the density of states): 30 s on 4 vCPUs (AMD EPYC)."]}}